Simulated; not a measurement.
{"formula": "C3H3N3S3", "space_group": "P-1", "property": "electric field gradients and quadrupole couplings", "method": {"name": "r²SCAN+rVV10", "program": "dft", "known_error": "In our tests on 74 crystals, 83 quadrupole couplings of various elements lay typically 10% from the measured ones, and within 25% four times in five, though small ones can be far off."}, "notes": ["The gradients are for atoms at rest. Vzz is the tensor's principal value of largest size. A coupling is the size of eQVzz/h, for the isotope's tabulated quadrupole moment Q (Stone, IAEA, INDC(NDS)-0833, 2021). A site's number counts its element's sites in the structure's order.", "Our tests had no ²H, and no ¹⁴N in a molecule. Where water or a CH₃, NH₃ or NH₄ group turns, a measured coupling is an average, and can be far smaller.", "The remaining notes are on the crystal's structure and ground state.", "In a crystal of molecules, the gap in r²SCAN+rVV10 was typically 35 to 45% narrower than by G₀W₀ in our tests."], "caution": "Some of these results are doubtful; see the notes after them.", "structure": {"cell": {"a": 5.62, "b": 7.059, "c": 8.828, "alpha": 106.13, "beta": 91.36, "gamma": 107.83}, "sites": [["C", "2i", 0.0734, 0.2877, 0.4559], ["C", "2i", 0.0691, 0.2866, 0.1811], ["C", "2i", 0.3086, 0.9025, 0.7269], ["H", "2i", 0.2689, 0.8827, 0.9535], ["H", "2i", 0.261, 0.8832, 0.4903], ["H", "2i", 0.3681, 0.4397, 0.3552], ["N", "2i", 0.1794, 0.8348, 0.8404], ["N", "2i", 0.1744, 0.8337, 0.5797], ["N", "2i", 0.1808, 0.3499, 0.3346], ["S", "2i", 0.2278, 0.3507, 0.6346], ["S", "2i", 0.2234, 0.3493, 0.0377], ["S", "2i", 0.3962, 0.9383, 0.2355]], "relaxed_in": "r²SCAN+rVV10", "starting_structure": "a measured one from the Crystallography Open Database"}, "values": {"sites": {"C1": {"Vzz_1e21_V_per_m2": -2.39, "asymmetry": 0.98}, "C2": {"Vzz_1e21_V_per_m2": -2.46, "asymmetry": 0.69}, "C3": {"Vzz_1e21_V_per_m2": -2.31, "asymmetry": 0.93}, "H1": {"Vzz_1e21_V_per_m2": 3.04, "asymmetry": 0.19, "isotope": "2H", "quadrupole_coupling_size_MHz": 0.21, "highest_NQR_line_MHz": 0.167}, "H2": {"Vzz_1e21_V_per_m2": 3.03, "asymmetry": 0.19, "isotope": "2H", "quadrupole_coupling_size_MHz": 0.209, "highest_NQR_line_MHz": 0.167}, "H3": {"Vzz_1e21_V_per_m2": 2.79, "asymmetry": 0.19, "isotope": "2H", "quadrupole_coupling_size_MHz": 0.193, "highest_NQR_line_MHz": 0.154}, "N1": {"Vzz_1e21_V_per_m2": -6.39, "asymmetry": 0.5, "Vzz_axis": "at 88° to the line to its nearest atom, an H", "isotope": "14N", "quadrupole_coupling_size_MHz": 3.16, "highest_NQR_line_MHz": 2.76}, "N2": {"Vzz_1e21_V_per_m2": -6.63, "asymmetry": 0.47, "Vzz_axis": "at 88° to the line to its nearest atom, an H", "isotope": "14N", "quadrupole_coupling_size_MHz": 3.28, "highest_NQR_line_MHz": 2.84}, "N3": {"Vzz_1e21_V_per_m2": -6.08, "asymmetry": 0.58, "Vzz_axis": "at 86° to the line to its nearest atom, an H", "isotope": "14N", "quadrupole_coupling_size_MHz": 3.01, "highest_NQR_line_MHz": 2.69}, "S1": {"Vzz_1e21_V_per_m2": 19.2, "asymmetry": 0.95, "isotope": "33S", "quadrupole_coupling_size_MHz": 32.2, "highest_NQR_line_MHz": 18.4}, "S2": {"Vzz_1e21_V_per_m2": -21.3, "asymmetry": 0.65, "isotope": "33S", "quadrupole_coupling_size_MHz": 35.8, "highest_NQR_line_MHz": 19.1}, "S3": {"Vzz_1e21_V_per_m2": 18.8, "asymmetry": 0.86, "isotope": "33S", "quadrupole_coupling_size_MHz": 31.6, "highest_NQR_line_MHz": 17.6}}}, "ground_state": {"method": "r²SCAN+rVV10", "program": "dft", "energy_above_hull_meV_per_atom": 100, "magnetic_order": "none"}, "notes_on_the_results": {"notes": ["By Löwdin's projections, N1's p orbital along the axis of Vzz holds 1.52 electrons, and the two across it 1.24 each on average; N2's p orbital along the axis of Vzz holds 1.54 electrons, and the two across it 1.24 each on average; N3's p orbital along the axis of Vzz holds 1.52 electrons, and the two across it 1.24 each on average. These counts move charge from anions to cations, so they compare only between sites with like neighbours, and to about 0.03 electron. In our tests such counts followed large changes of a gradient, but not always those of about 10%.", "Where the asymmetry is near 1, Vzz's sign and axis say little.", "The remaining notes are on the crystal's structure and ground state.", "Learned potentials relaxed some other structures of this formula and put them higher, and DFT didn't calculate them, so one may still be lower."]}, "run_times": {"this_property": ["r²SCAN+rVV10 single point with electric field gradients (24 atoms, 140 k-points): 11 s on 16 vCPUs (AMD EPYC).", "r²SCAN+rVV10 single point (24 atoms, 140 k-points): 19 s on 16 vCPUs (AMD EPYC).", "Together these used 8.0 vCPU-minutes."]}}